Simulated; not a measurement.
{"formula": "ScCuAuZn", "space_group": "F-43m", "property": "relaxed structure and formation energy", "method": {"name": "r²SCAN", "program": "our DFT code", "known_error": "On alloys and other crystals with few anions or none in our tests, it missed measured formation enthalpies by 0.05 eV per atom and volumes by 1.5% on average. Its competing phases and elements may have used any of our builds. Put on one zero, their energies agreed within 0.13 meV per atom in nine of ten, but about one magnetic run in fifty ended in another state."}, "notes": ["A learned potential took the relaxation's first steps, and DFT finished it. No distortion of lower symmetry was looked for, except any that an order of spins or orbitals brings, so the crystal may be unstable against one.", "The values with spin–orbit coupling rest on a further run, with no atom moved. All the others leave it out. In our tests on six compounds, our DFT code and VASP differed by 0.01 eV per atom on average in the coupling's effect on the formation energy.", "The hull is built from a list of measured and predicted phases of these elements, in the same method. Most of those were relaxed by a learned potential and then loosely by DFT, which in a few left the potential's cell as it was.", "In our tests the cohesive energies of 22 transition metals missed by 0.4 eV per atom on average, and a compound carries its elements' errors in proportion.", "The states at the Fermi level are averaged over about 0.1 eV.", "The formation energy is relative to hcp Sc (ferromagnetic in r²SCAN, unlike the real metal; the moments lower that metal by about 40 meV per Sc atom), fcc Cu, fcc Au and hcp Zn.", "Our list of phases has no other structure of this formula, so none was compared."], "structure": {"cell": {"a": 6.347}, "sites": [["Sc", "4a", 0, 0, 0], ["Cu", "4c", 0.25, 0.25, 0.25], ["Au", "4d", 0.75, 0.75, 0.75], ["Zn", "4b", 0.5, 0.5, 0.5]], "relaxed_in": "r²SCAN", "before_relaxation": {"source": "a calculated one from the Open Quantum Materials Database", "space_group": "F-43m", "cell": {"a": 6.403}, "sites": [["Sc", "4a", 0, 0, 0], ["Cu", "4c", 0.25, 0.25, 0.25], ["Au", "4d", 0.75, 0.75, 0.75], ["Zn", "4b", 0.5, 0.5, 0.5]]}}, "values": {"formation_energy_eV_per_atom": -0.444, "energy_above_hull_meV_per_atom": 72, "cohesive_energy_eV_per_atom": 3.65, "band_gap_eV": 0.0, "states_at_fermi_level_per_eV_per_atom": 0.5, "unenhanced_sommerfeld_coefficient_mJ_per_K2_per_mol_of_atoms": 1.17, "density_g_per_cm3": 9.63, "volume_Å3_per_atom": 15.98, "magnetic_order": "none", "formation_energy_with_spin_orbit_eV_per_atom": -0.462, "band_gap_with_spin_orbit_eV": 0.0, "states_at_fermi_level_with_spin_orbit_per_eV_per_atom": 0.48, "dimensions_of_bonding": 3, "is_polar": false, "nearest_neighbours_Å": {"Cu–Zn": 2.75, "Sc–Au": 2.75, "Sc–Cu": 2.75}, "neighbours": {"Sc": "4 Cu at 2.75 Å, 4 Au at 2.75 Å and 6 Zn at 3.17 Å", "Cu": "4 Sc at 2.75 Å, 4 Zn at 2.75 Å and 6 Au at 3.17 Å", "Au": "4 Sc at 2.75 Å, 4 Zn at 2.75 Å and 6 Cu at 3.17 Å", "Zn": "4 Cu at 2.75 Å, 4 Au at 2.75 Å and 6 Sc at 3.17 Å"}, "lowest_mixture_of_other_formulas": [{"formula": "Sc2Cu7Zn3", "space_group": "Cm", "share_of_atoms": 0.393, "formation_energy_eV_per_atom": -0.251, "structure_is_from": "our own calculations"}, {"formula": "ScAuZn", "space_group": "P-62m", "share_of_atoms": 0.357, "formation_energy_eV_per_atom": -0.669, "structure_is_from": "OQMD"}, {"formula": "ScAu2", "space_group": "I4/mmm", "share_of_atoms": 0.197, "formation_energy_eV_per_atom": -0.874, "structure_is_from": "the Materials Project"}, {"formula": "Cu5Zn8", "space_group": "I-43m", "share_of_atoms": 0.053, "formation_energy_eV_per_atom": -0.126, "structure_is_from": "the Materials Project"}], "energy_above_that_mixture_meV_per_atom": 72}, "notes_on_the_results": {"notes": ["No lower state came from starting with parallel or opposed spins."]}, "run_times": {"relaxation_and_ground_state": ["The learned potential PET-MAD, first guess at the structure, which DFT may not use (4 atoms): 11 s on 4 vCPUs (AMD EPYC).", "Our DFT code, r²SCAN single point, 7 runs: from 5 s (4 atoms, 8×8×8 k-mesh, light settings) to 15 s (8 atoms, 256 k-points, spin-polarised, light settings) on 4 vCPUs (AMD EPYC), summing to 62 s.", "Our DFT code, r²SCAN relaxation, 2 runs (4 atoms): 8 s (9×9×9 k-mesh, 4 steps) and 18 s (15×15×15 k-mesh, 3 steps) on 4 vCPUs (AMD EPYC).", "Our DFT code, r²SCAN single point with band energies (4 atoms, 9×9×9 k-mesh, bands at 132 k-points): 9 s on 4 vCPUs (AMD EPYC).", "Our DFT code, r²SCAN single point with density of states (4 atoms, 13×13×13 k-mesh): 11 s on 4 vCPUs (AMD EPYC).", "Our DFT code, r²SCAN+SOC single point with density of states (4 atoms, 13×13×13 k-mesh): 12 s on 16 vCPUs (AMD EPYC).", "Together these used 11 vCPU-minutes."]}}